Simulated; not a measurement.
{"formula": "Zn4MnOS4", "space_group": "Cm", "property": "altermagnetism and spin splitting", "method": {"name": "r²SCAN", "program": "dft", "known_error": "Its classing of a given order agreed with a second analysis for all 137 antiferromagnets in our tests, so it is as sure as the calculated order and structure."}, "notes": ["The remaining notes are on the crystal's structure and ground state.", "r²SCAN can choose the wrong magnetic order, or give one to a crystal that really has none."], "caution": "The crystal's structure or ground state is in some doubt; see the notes after the results.", "structure": {"cell": {"a": 12.325, "b": 3.707, "c": 9.156, "beta": 120.44}, "sites": [["Zn", "2a", 0, 0, 0], ["Zn", "2a", 0.1848, 0, 0.752], ["Zn", "2a", 0.372, 0, 0.5915], ["Zn", "2a", 0.6198, 0, 0.4305], ["Mn", "2a", 0.805, 0, 0.1882], ["O", "2a", 0.1954, 0, 0.5416], ["S", "2a", 0.4103, 0, 0.3638], ["S", "2a", 0.6026, 0, 0.1642], ["S", "2a", 0.7879, 0, 0.9163], ["S", "2a", 0.989, 0, 0.7397]], "relaxed_in": "r²SCAN", "starting_structure": "a calculated one, made by putting other elements into a structure from the Materials Project or the Crystallography Open Database and relaxing it with the learned potential PET-OMat"}, "values": {"is_altermagnet": false, "largest_spin_moment_within_a_sphere_μB": 4.09}, "ground_state": {"method": "r²SCAN", "program": "dft", "energy_above_hull_meV_per_atom": 91, "magnetic_order": "antiferromagnetic"}, "notes_on_the_results": {"notes": ["In the calculated order, spins are opposed in all of the Mn–Mn pairs at 3.71 Å. The real crystal's pattern can be another.", "It isn't an altermagnet, since a translation takes one spin's atoms to the other's, which makes the two spins' bands the same at every k-point. None of the orders that were searched is one.", "The remaining notes are on the crystal's structure and ground state.", "Without a U, the gap in r²SCAN of a compound with moments on an open d shell can be several times too narrow."]}}